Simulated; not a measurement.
{"formula": "AgInUTe3", "space_group": "Cmcm", "property": "altermagnetism and spin splitting", "method": {"name": "r²SCAN+rVV10", "program": "The DFT code and BoltzTraP2 26.3.1", "known_error": "Its classing of a given order agreed with a second analysis for all 137 antiferromagnets in our tests, and r²SCAN overstated the largest splitting by 40% in the one metal that we set against photoemission (Yang et al., arXiv:2405.12575)."}, "notes": ["These values belong to the calculated collinear order, which may well not be the real one, and another order would have others.", "The remaining notes are on the crystal's structure and ground state.", "A partly filled 5f shell has several states in r²SCAN, and a calculation can end in one that is up to 0.1 eV per atom above the lowest, with another gap and another ranking of the magnetic orders. In our tests, r²SCAN's volumes for metals with moments on uranium ran from 4% too small to 7% too large.", "The moments on uranium are the spins alone, without the orbital moment, which opposes the spin and is usually as large or larger. The real moments on uranium, and their order, may be quite different, and in many such metals they vanish.", "DFT can miss strong correlation in the 5f bands of uranium, so the real states at the Fermi level may be quite different.", "r²SCAN+rVV10 can give a metal moments that are too large, or that the real one lacks, and can choose the wrong order."], "caution": "Some of these results are doubtful; see the notes after them.", "values": {"is_altermagnet": true, "largest_spin_moment_within_a_sphere_μB": 2.28, "wave_type": "d", "mean_splitting_in_the_top_1_eV_of_filled_states_eV": 0.011, "mean_splitting_in_the_bottom_1_eV_of_empty_states_eV": 0.01, "largest_splitting_in_those_filled_states_eV": 0.098, "largest_spin_polarisation_of_a_current_percent": 6, "is_clearly_below_other_sorts_of_order": false, "best_other_order_less_best_altermagnet_meV_per_magnetic_atom": -0.5}, "structure": {"cell": {"a": 4.382, "b": 14.964, "c": 11.314}, "sites": [["Ag", "4c", 0, 0.4669, 0.25], ["In", "4c", 0, 0.7586, 0.25], ["U", "4a", 0, 0, 0], ["Te", "4c", 0, 0.0841, 0.25], ["Te", "8f", 0, 0.3602, 0.0502]], "relaxed_in": "r²SCAN+rVV10", "starting_structure": "a calculated one from the Open Quantum Materials Database"}, "ground_state": {"method": "r²SCAN+rVV10", "program": "dft", "energy_above_hull_meV_per_atom": 74, "magnetic_order": "antiferromagnetic"}, "notes_on_the_results": {"notes": ["Those differ slightly, which adds to the error of any difference between the runs, and can by itself fail a check.", "In the calculated order, spins are parallel out to 4.38 Å, and opposed in all of the U–U pairs at 5.66 Å and in all at 7.16 Å. The real crystal's pattern can be another.", "It is an altermagnet, of d-wave type. No translation or inversion takes one spin's atoms to the other's, but a twofold rotation does. So the two spins' bands are split, with a sign that changes across two surfaces through Γ. Of the orders that were searched, the best that isn't an altermagnet lies within 4 meV per U of it, which is too close to rank. That compares the best order of each sort on the structure and k-points of the search's rougher runs, and so leaves out what each gains by relaxing. An order that alternates from cell to cell is no altermagnet. For each of the 5 distinct ways to double the cell, the one that is most like this order was also run, with no atom moved from this order's own relaxed structure. The lowest of those, which alternates across the (010) planes, lies within 4 meV per U of it, which is too close to rank. The energy that is given for the best other order counts the lowest of the doubled cells too.", "The splittings leave out spin–orbit coupling, and are between each band and the same band of the other spin at its k-point. A mean splitting is over a mesh of 251 k-points that is skewed to keep off the planes where symmetry allows no splitting. The largest splitting found in the top 1 eV of the filled states is 0.098 eV, between −1.08 and −0.99 eV from the Fermi level, at a point near k = (0, 0.2, 0.38). Bands are paired in order of energy, which understates a splitting where they cross. By BoltzTraP2, at 300 K and with one relaxation time for both spins, a current is polarised by up to 6%, one way roughly along [0 1 2] and the other way roughly along [0 1 −2]. Here k is in the reciprocal axes of the conventional cell."]}, "run_times": {"this_property": ["r²SCAN+rVV10 single point with band energies (12 atoms, 288 k-points, bands at 125 k-points, spin-polarised): 4.5 min on 16 vCPUs (Intel Xeon).", "BoltzTraP2, band interpolation and Boltzmann transport for one spin (12 atoms, 5 bands, 168 irreducible k-points): 4 s on 16 vCPUs (AMD EPYC).", "r²SCAN+rVV10 single point, 2 runs (spin-polarised): 2.9 min (12 atoms, 192 k-points) and 7.9 min (24 atoms, 96 k-points) on 16 vCPUs (Intel Xeon).", "r²SCAN+rVV10 single point, 4 runs (24 atoms, 96 k-points, spin-polarised): 3.1 to 4.8 min each on 16 vCPUs (Intel Xeon), summing to 17 min.", "Together these used 8.5 vCPU-hours."]}}